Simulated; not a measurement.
{"formula": "BaZnIn2Sn", "space_group": "I4mm", "property": "optical response and colour of a metal", "method": {"name": "r²SCAN", "program": "dft", "known_error": "In our tests on 21 metals, its reflectance near 633 nm missed the measured one by 4 percentage points in the median, but by 19 to 28 in copper, TiN and AuAl₂, and in an earlier test by 38 in VN."}, "notes": ["The spectrum is that of independent particles, without local fields or spin–orbit coupling. The free electrons' damping isn't calculated, but taken as 0.1 eV. The transitions between bands are smeared by 0.1 eV, and their lifetimes, which would smooth peaks and dips, are left out.", "A reflectance is a flat surface's at normal incidence, and the colour is that of its mirror reflection in daylight. They and ε are means over polarisations. The film is free-standing and has that mean ε, and the sunlight is AM1.5G. The sphere is far smaller than the wavelength, and a value for a range is a mean over photon energy. The dip is the lowest clear local minimum from 390 to 750 nm, and its place is only rough.", "The lowest plasmon is taken as the first energy at which ε₁ rises through zero with an ε₂ under 2, or under 5 if that zero is sharp. The strongest peak of energy loss can lie far higher. Over 8 eV ε₁ often grazes zero, so the plasmon can be many eV wide, and another zero could have counted. Its energy hasn't been tested against measurement."], "values": {"unscreened_plasma_energy_of_free_electrons_eV": 3.43, "least_unscreened_plasma_energy_over_polarisations_eV": 2.42, "polarisation_of_plasmon_and_onset": "across c", "lowest_plasmon_eV": 11.02, "interband_onset_eV": null, "reflectance_percent": {"450 nm": 64, "550 nm": 59, "633 nm": 59, "650 nm": 59}, "permittivity_at_633_nm": {"ε1": 0.42, "ε2": 29}, "dip_in_reflectance": {"wavelength_nm": 740, "reflectance_percent": 55}, "interband_ε2": {"0.5 eV": 69, "0.75 eV": 28, "1 eV": 24, "1.25 eV": 27, "1.5 eV": 27, "2 eV": 28, "3 eV": 15, "5 eV": 4.4}, "colour_CIELAB": {"L*": 82, "a*": 1, "b*": -3, "C*": 3}, "sunlight_absorbed_by_an_opaque_piece_percent": 39, "daylight_through_a_10_nm_film_percent": 16, "width_of_hyperbolic_range_eV": 0.0, "absorption_of_a_small_sphere_in_water_um2_per_um3": {"400 to 700 nm": 11, "700 to 1350 nm": 4.8}, "mean_interband_ε2_from_800_to_2500_nm": 30}, "structure": {"cell": {"a": 4.89, "c": 11.639}, "sites": [["Ba", "2a", 0, 0, 0], ["Zn", "2a", 0, 0, 0.3719], ["In", "4b", 0, 0.5, 0.2579], ["Sn", "2a", 0, 0, 0.6034]], "relaxed_in": "r²SCAN", "starting_structure": "a guess, made by putting other elements into another crystal's structure, and relaxing or resizing it with learned potentials"}, "ground_state": {"method": "r²SCAN", "program": "dft", "energy_above_hull_meV_per_atom": 7, "magnetic_order": "none"}, "notes_on_the_results": {"notes": ["The free electrons' plasma energy is 3.43 eV (3.8 across c and 2.4 along c). The plasmon is given for light polarised across c, where the crystal conducts best. That polarisation's ε₁ first rises through zero at 1.39 eV, but with an ε₂ of 22 that is too damped to count as a plasmon. The lowest zero that is sharp, or has little loss, is the plasmon at 11.02 eV.", "For light polarised across c, the ε₂ of the transitions between bands is already over 1 at 0.3 eV, the lowest energy that is looked at, so no onset is given. A clear window, in which it stays under 1 just above the plasmon, is looked for only where the plasmon lies under 5 eV.", "At 633 nm, by axis, ε is −0.29 + 29i across c and 1.8 + 28i along c.", "The absorption of a small sphere of it in water has no strong, clear peak between 0.5 and 5 eV, but rises to 108 μm² per μm³ by 5 eV. The sphere's plasmon needs ε₁ near −3.5 and a small ε₂.", "From 0.44 eV to 1.39 eV, ε₁ is negative for one polarisation and positive for another, and that is the widest of several such stretches. But to count as hyperbolic it has to be larger in size than ε₂ in both, and no such range is 0.05 eV wide. Within that stretch it comes nearest at 0.76 eV, where ε is −32 + 37i across c and 16 + 18i along c."]}, "run_times": {"this_property": ["r²SCAN single point with independent-particle optics (5 atoms, 512 k-points, 44 empty bands): 6.9 min on 4 vCPUs (AMD EPYC)."]}}